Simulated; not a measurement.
{"formula": "PdP2O6", "space_group": "Pmna", "property": "surface energy and band edges", "of": {"face": "(0 0 1)", "termination": "half a plane of O, with 2 O at 0.34 Å and PdP2 at 1.07 Å beneath it as cut"}, "method": {"name": "r²SCAN on a slab, with HSE06 for the band edges that are marked so", "program": "dft", "known_error": "In our tests on ten faces, ionisation energies were on average 0.4 eV off in HSE06 and 0.8 in r²SCAN, and up to 1.1 and 1.7 too low (MgO), and seven faces' affinities 0.3 and 0.4 eV off on average, and up to 0.9 and 1.2; the surface energy is untested."}, "notes": ["The cut parts groups that share a corner in the crystal, and leaves the bridging O on only one of them. Such a face may bond again in a way that wasn't found, and lie much lower.", "The band edges are the crystal's own, and leave out the face's states in the gap.", "The cut leaves half of one plane on each side, and a face that ends in a whole plane can have very different values.", "The cut breaks 3.5 P–O (1.59 Å) bonds per nm², for the two new faces together.", "The slab is bare and stoichiometric. A learned potential (PET-OMat) chose its cut and starting positions, from which r²SCAN relaxed it, with its middle held. A reconstruction may have been missed.", "The remaining notes are on the crystal's structure and ground state.", "In our tests on compounds of Rh, Ir, Pd, Pt or Au with oxygen or a halogen, the gap in r²SCAN was typically 30 to 50% narrower than HSE06's, which may itself be too wide."], "structure": {"cell": {"a": 12.493, "b": 4.583, "c": 4.271}, "sites": [["Pd", "2a", 0, 0, 0], ["P", "4f", 0.1722, 0.5, 0], ["O", "4g", 0.25, 0.3523, 0.25], ["O", "8i", 0.1135, 0.2642, 0.8287]], "relaxed_in": "r²SCAN", "starting_structure": "a measured one from the Crystallography Open Database", "slab": {"atoms": 180, "thickness_A": 21.4, "surface_cell": {"a": 9.17, "b": 12.49, "gamma": 90.0}}}, "values": {"surface_energy_J_per_m2": 1.09, "ionisation_energy_eV": 8.25, "electron_affinity_eV": 6.05, "ionisation_energy_hse06_eV": 9.38, "electron_affinity_hse06_eV": 5.41, "gap_at_face_eV": 1.28, "filled_surface_states_above_valence_top_eV": 0.73, "empty_surface_states_below_conduction_bottom_eV": 0.19, "tensile_surface_stress_averaged_over_directions_N_per_m": 0.2, "outer_atoms_move_out_from_slab_middle_A": {"O": 0.03}}, "ground_state": {"method": "r²SCAN", "program": "dft", "energy_above_hull_meV_per_atom": 0, "magnetic_order": "none"}, "run_times": {"this_property": ["The learned potential PET-OMat, first guess at the structure, which DFT may not use (18 atoms): 14 s on 4 vCPUs (AMD EPYC).", "The learned potential PET-OMat, screening and relaxations of candidate slabs, 3 runs (at most 128 atoms): from 2.1 min (1 face) to 7.6 min (13 faces) on 16 vCPUs (Intel Xeon), summing to 13 min.", "r²SCAN single point, 11 runs: from 20 s (108 atoms, 2 k-points, cell with vacuum) to 5.1 min (180 atoms, 35 k-points, cell with vacuum) on 16 vCPUs (AMD EPYC), summing to 16 min.", "r²SCAN single point, 4 runs: from 15 s (18 atoms, 70 k-points) to 27 s (36 atoms, 36 k-points) on 4 vCPUs (AMD EPYC), summing to 94 s.", "r²SCAN relaxation in a fixed cell, 6 runs (cell with vacuum): from 46 s (54 atoms, 8 k-points, 7 steps) to 3.0 min (180 atoms, 4 k-points, 8 steps) on 16 vCPUs (AMD EPYC), summing to 11 min.", "r²SCAN single point with band energies, 3 runs (cell with vacuum): from 83 s (90 atoms, 10 k-points, bands at 21 k-points) to 4.2 min (180 atoms, 6 k-points, bands at 12 k-points) on 16 vCPUs (AMD EPYC), summing to 8.7 min.", "r²SCAN single point with band energies (18 atoms, 36 k-points, bands at 1 k-point): 12 s on 4 vCPUs (AMD EPYC).", "HSE06 single point with band energies (18 atoms, 36 k-points, bands at 7 k-points): 17 s on 16 vCPUs (AMD EPYC).", "HSE06 single point (108 atoms, 2 k-points, cell with vacuum): 15 min on 32 vCPUs (AMD EPYC).", "HSE06 single point, 2 runs (cell with vacuum): 5.8 min (54 atoms, 3 k-points) and 1.7 h (108 atoms, 2 k-points) on 16 vCPUs (AMD EPYC).", "Together these used 50 vCPU-hours.", "These runs were for 3 cuts of its faces together."]}}